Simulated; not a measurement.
{"formula": "TlI", "space_group": "Pm-3m", "property": "dielectric response", "method": {"name": "r²SCAN perturbation theory for the field, and r²SCAN+rVV10 finite displacements for the vibrations, at 0 K", "program": "dft", "known_error": "In our tests against measurements, in r²SCAN, electronic permittivities of main-group and closed-shell compounds were typically 4% too high (65 crystals), and static ones over 40 were from 6 to 130% too high, the largest worst (8, mostly measured at room temperature)."}, "notes": ["The indices and the reflectance, at normal incidence, hold well below the gap and above the vibrations, and the polarisability is by Clausius and Mossotti's relation.", "The listed frequencies are harmonic, at Γ and transverse, with each degenerate set given once. Stability away from Γ wasn't calculated.", "The values leave out spin–orbit coupling.", "The remaining notes are on the crystal's structure and ground state.", "A real form can lie above another if it is made at high pressure or temperature. DFT can also misrank two forms, as r²SCAN puts rutile above anatase, and hcp Co above bcc.", "Without spin–orbit coupling, the gap in r²SCAN+rVV10 of a halide of Tl or Pb is typically about 10% too narrow.", "With spin–orbit coupling a gap in r²SCAN+rVV10 is usually too narrow, so it needn't be nearer the real one than the gap without."], "values": {"static_permittivity": 40.7, "electronic_permittivity": 6.47, "ionic_permittivity": 34.2, "refractive_index": 2.54, "principal_refractive_indices": [2.543, 2.543, 2.543], "birefringence": 0.0, "reflectance_below_the_gap": 0.19, "electronic_polarisability_Å3_per_formula_unit": 11.3, "static_permittivity_tensor": [[40.7, 0, 0], [0, 40.7, 0], [0, 0, 40.7]], "electronic_permittivity_tensor": [[6.47, 0, 0], [0, 6.47, 0], [0, 0, 6.47]], "born_charges_e": [{"site": "Tl", "mean": 2.22}, {"site": "I", "mean": -2.22}], "infrared_active_frequencies_cm-1": [35], "permittivity_that_each_adds": [34.2], "other_optical_frequencies_cm-1": [], "highest_polar_longitudinal_frequency_cm-1": 88}, "measured": ["Measured on TlI (Cmcm): electronic permittivity 7.7 (square of refractive index, labelled sodium D line).", "Measured: refractive index 2.78 (CsCl type, at 589 nm, approximate).", "Measured: refractive index 2.72 (CsCl type, at 650 nm, approximate).", "Measured: static permittivity 29.6 (cubic, 293 K, at 10 kHz).", "Measured: zone-centre TO phonon 53 cm⁻¹ (CsCl type, infrared absorption).", "Measured: zone-centre TO phonon 52 cm⁻¹ (CsCl type)."], "structure": {"cell": {"a": 4.186}, "sites": [["Tl", "1a", 0, 0, 0], ["I", "1b", 0.5, 0.5, 0.5]], "relaxed_in": "r²SCAN+rVV10", "starting_structure": "a calculated one from the Materials Project"}, "ground_state": {"method": "r²SCAN+rVV10", "program": "dft", "energy_above_hull_meV_per_atom": 9, "magnetic_order": "none"}, "notes_on_the_results": {"notes": ["The ions' part of the static permittivity comes from the vibration at 35 cm⁻¹, whose kinetic energy is 62% I and 38% Tl.", "The structure's symmetry forbids piezoelectricity.", "The remaining notes are on the crystal's structure and ground state.", "The crystal lies 9 meV per atom above another structure of this formula, a measured one (COD 9008981) in space group Cmcm."]}, "run_times": {"this_property": ["r²SCAN+rVV10 finite-difference Γ-point phonons with their ground state (2 atoms, 256 k-points): 10 s on 4 vCPUs (Intel Xeon).", "r²SCAN DFPT permittivity and Born charges with their ground state (2 atoms, 256 k-points, further k-points of its own for the field's response): 11 s on 4 vCPUs (Intel Xeon Platinum 8488C).", "Together these used 84 vCPU-seconds."]}}